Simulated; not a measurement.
{"formula": "Sc3Mo2Si3", "space_group": "P6_3/mcm", "property": "relaxed structure and formation energy", "method": {"name": "r²SCAN", "program": "dft", "known_error": "On alloys and other crystals with few anions or none in our tests, it missed measured formation enthalpies by 0.05 eV per atom and volumes by 1.5% on average. Its competing phases and elements may have used any of our builds. Put on one zero, their energies agreed within 0.13 meV per atom in nine of ten, but about one magnetic run in fifty ended in another state."}, "notes": ["A learned potential took the relaxation's first steps, and DFT finished it. No distortion of lower symmetry was looked for, except any that an order of spins or orbitals brings, so the crystal may be unstable against one.", "The hull is built from a list of measured and predicted phases of these elements, in the same method. Most of those were relaxed by a learned potential and then loosely by DFT, which in a few left the potential's cell as it was.", "In our tests the cohesive energies of 22 transition metals missed by 0.4 eV per atom on average, and a compound carries its elements' errors in proportion.", "The states at the Fermi level are averaged over about 0.1 eV.", "The formation energy is relative to hcp Sc (ferromagnetic in r²SCAN, unlike the real metal; the moments lower that metal by about 40 meV per Sc atom), bcc Mo and diamond Si."], "values": {"formation_energy_eV_per_atom": -0.701, "energy_above_hull_meV_per_atom": 21, "cohesive_energy_eV_per_atom": 5.37, "band_gap_eV": 0.0, "states_at_fermi_level_per_eV_per_atom": 0.46, "unenhanced_sommerfeld_coefficient_mJ_per_K2_per_mol_of_atoms": 1.07, "density_g_per_cm3": 5.07, "volume_Å3_per_atom": 16.82, "magnetic_order": "none", "dimensions_of_bonding": 3, "is_polar": false, "nearest_neighbours_Å": {"Mo–Mo": 2.63, "Sc–Si": 2.69}, "neighbours": {"Sc": "5 Si (2 at 2.69, 1 at 2.70 and 2 at 2.87 Å), 4 Mo at 3.22 Å and 6 Sc (4 at 3.25 and 2 at 3.32 Å)", "Mo": "2 Mo at 2.63 Å, 6 Si at 2.69 Å and 6 Sc at 3.22 Å", "Si": "5 Sc (2 at 2.69, 1 at 2.70 and 2 at 2.87 Å) and 4 Mo at 2.69 Å"}, "shortest_distances_of_other_pairs_Å": {"Si–Si": 3.05}, "lowest_mixture_of_other_formulas": [{"formula": "ScMoSi", "space_group": "Pnma", "share_of_atoms": 0.469, "formation_energy_eV_per_atom": -0.662, "structure_is_from": "OQMD"}, {"formula": "Sc2Mo3Si4", "space_group": "Pnma", "share_of_atoms": 0.281, "formation_energy_eV_per_atom": -0.745, "structure_is_from": "the Materials Project"}, {"formula": "Sc5Si3", "space_group": "P6_3/mcm", "share_of_atoms": 0.25, "formation_energy_eV_per_atom": -0.81, "structure_is_from": "the Materials Project"}], "energy_above_that_mixture_meV_per_atom": 21}, "structure": {"cell": {"a": 7.688, "c": 5.258}, "sites": [["Sc", "6g", 0.2495, 0, 0.25], ["Mo", "4d", "1/3", "2/3", 0], ["Si", "6g", 0.6008, 0, 0.25]], "relaxed_in": "r²SCAN", "before_relaxation": {"source": "a calculated one from the Alexandria database", "space_group": "P6_3/mcm", "cell": {"a": 7.7, "c": 5.275}, "sites": [["Sc", "6g", 0.2492, 0, 0.25], ["Mo", "4d", "1/3", "2/3", 0], ["Si", "6g", 0.6008, 0, 0.25]]}}, "notes_on_the_results": {"notes": ["Learned potentials relaxed some other structures of this formula and put them higher, and DFT didn't calculate them. The nearest is in space group Amm2, and is estimated to lie about 220 meV per atom higher.", "The relaxed crystal is itself among the listed phases, one from Alexandria.", "No lower state came from starting with parallel or opposed spins."]}, "run_times": {"relaxation_and_ground_state": ["The learned potential PET-MAD, first guess at the structure, which DFT may not use (16 atoms): 12 s on 4 vCPUs (AMD EPYC).", "r²SCAN single point, 10 runs (16 atoms): from 7 s (175 k-points, light settings) to 26 s (175 k-points, spin-polarised, light settings) on 4 vCPUs (AMD EPYC), summing to 2.7 min.", "r²SCAN single point, 3 runs (spin-polarised, light settings): from 5 s (16 atoms, 175 k-points) to 45 s (32 atoms, 126 k-points) on 16 vCPUs (AMD EPYC), summing to 74 s.", "r²SCAN relaxation (16 atoms, 175 k-points, 5 steps): 8 s on 16 vCPUs (AMD EPYC).", "r²SCAN single point with band energies (16 atoms, 200 k-points, bands at 104 k-points): 11 s on 16 vCPUs (AMD EPYC).", "Together these used 37 vCPU-minutes."]}}